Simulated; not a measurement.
{"formula": "Sc3Hf5As8", "space_group": "R-3m", "property": "relaxed structure and formation energy", "method": {"name": "r²SCAN", "program": "dft", "known_error": "On compounds other than oxides and halides in our tests, it missed measured formation enthalpies by 0.06 eV per atom and volumes by 1.6% on average. Its competing phases and elements may have used any of our builds. Put on one zero, their energies agreed within 0.13 meV per atom in nine of ten, but about one magnetic run in fifty ended in another state."}, "notes": ["A learned potential took the relaxation's first steps, and DFT finished it. No distortion of lower symmetry was looked for, except any that an order of spins or orbitals brings, so the crystal may be unstable against one.", "The values with spin–orbit coupling rest on a further run, with no atom moved. All the others leave it out.", "The hull is built from a list of measured and predicted phases of these elements, in the same method. Most of those were relaxed by a learned potential and then loosely by DFT, which in a few left the potential's cell as it was.", "In our tests the cohesive energies of 22 transition metals missed by 0.4 eV per atom on average, and a compound carries its elements' errors in proportion.", "The states at the Fermi level are averaged over about 0.1 eV.", "A label such as Hf1 counts that element's sites, in the structure's order.", "The formation energy is relative to hcp Sc (ferromagnetic in r²SCAN, unlike the real metal; the moments lower that metal by about 40 meV per Sc atom), hcp Hf and black As (not its usual form).", "Our list of phases has no other structure of this formula, so none was compared."], "values": {"formation_energy_eV_per_atom": -1.299, "energy_above_hull_meV_per_atom": 27, "cohesive_energy_eV_per_atom": 5.48, "band_gap_eV": 0.0, "states_at_fermi_level_per_eV_per_atom": 0.4, "unenhanced_sommerfeld_coefficient_mJ_per_K2_per_mol_of_atoms": 0.93, "density_g_per_cm3": 8.48, "volume_Å3_per_atom": 19.9, "magnetic_order": "none", "formation_energy_with_spin_orbit_eV_per_atom": -1.297, "band_gap_with_spin_orbit_eV": 0.0, "states_at_fermi_level_with_spin_orbit_per_eV_per_atom": 0.4, "dimensions_of_bonding": 3, "is_polar": false, "nearest_neighbours_Å": {"Hf–As": 2.7, "Sc–As": 2.71}, "neighbours": {"Sc": "6 As (4 at 2.71 and 2 at 2.72 Å) [ScAs₆ octahedron]", "Hf1": "6 As at 2.71 Å [HfAs₆ octahedron]", "Hf2": "6 As at 2.71 Å [HfAs₆ octahedron]", "Hf3": "6 As (2 at 2.70 and 4 at 2.71 Å) [HfAs₆ octahedron]", "As1": "3 Hf at 2.70 Å and 3 Sc at 2.72 Å", "As2": "4 Hf at 2.71 Å and 2 Sc at 2.71 Å"}, "shortest_distances_of_other_pairs_Å": {"Sc–Sc": 3.83, "Sc–Hf": 3.83, "Hf–Hf": 3.83}, "lowest_mixture_of_other_formulas": [{"formula": "HfAs", "space_group": "P6_3/mmc", "share_of_atoms": 0.5, "formation_energy_eV_per_atom": -1.151, "structure_is_from": "the Materials Project"}, {"formula": "Sc3HfAs4", "space_group": "Cmmm", "share_of_atoms": 0.5, "formation_energy_eV_per_atom": -1.502, "structure_is_from": "Alexandria"}], "energy_above_that_mixture_meV_per_atom": 27}, "structure": {"cell": {"a": 7.657, "c": 18.813}, "sites": [["Sc", "9d", 0.5, 0, 0.5], ["Hf", "3a", 0, 0, 0], ["Hf", "3b", 0, 0, 0.5], ["Hf", "9e", 0.5, 0, 0], ["As", "6c", 0, 0, 0.2505], ["As", "18h", 0.1664, 0.8336, 0.5836]], "relaxed_in": "r²SCAN", "before_relaxation": {"source": "a calculated one from the Alexandria database", "space_group": "R-3m", "cell": {"a": 7.679, "c": 18.888}, "sites": [["Sc", "9d", 0.5, 0, 0.5], ["Hf", "3a", 0, 0, 0], ["Hf", "3b", 0, 0, 0.5], ["Hf", "9e", 0.5, 0, 0], ["As", "6c", 0, 0, 0.2502], ["As", "18h", 0.1666, 0.8334, 0.5834]]}}, "notes_on_the_results": {"notes": ["Through its 6 As, Sc shares edges with 4 Sc and 8 Hf, and corners with 6 Hf. Through their 6 As, Hf1 and Hf2 each share edges with 6 Sc and 6 Hf, and corners with 6 Hf (Hf–As–Hf 180°). Through its 6 As, Hf3 shares edges with 4 Sc and 8 Hf, and corners with 6 Sc.", "No lower state came from starting with parallel or opposed spins."]}, "run_times": {"relaxation_and_ground_state": ["The learned potential PET-MAD, first guess at the structure, which DFT may not use (16 atoms): 11 s on 4 vCPUs (AMD EPYC).", "r²SCAN single point, 2 runs (16 atoms): 19 s (3×3×3 k-mesh, spin-polarised) and 20 s (5×5×5 k-mesh, light settings) on 4 vCPUs (Intel Xeon).", "r²SCAN single point, 9 runs (16 atoms): from 7 s (7×7×7 k-mesh) to 34 s (5×5×5 k-mesh, spin-polarised, light settings) on 16 vCPUs, summing to 2.1 min.", "r²SCAN relaxation (16 atoms, 5×5×5 k-mesh, 4 steps): 11 s on 16 vCPUs (AMD EPYC).", "r²SCAN single point with band energies (16 atoms, 5×5×5 k-mesh, bands at 101 k-points): 14 s on 16 vCPUs (AMD EPYC).", "r²SCAN single point with density of states (16 atoms, 4×4×4 k-mesh, 8×8×8 k-mesh for the density of states): 19 s on 16 vCPUs (Intel Xeon).", "r²SCAN+SOC single point with density of states (16 atoms, 4×4×4 k-mesh, 8×8×8 k-mesh for the density of states): 69 s on 16 vCPUs (Intel Xeon).", "Together these used 67 vCPU-minutes."]}}